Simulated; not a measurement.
{"formula": "Ag2F3", "space_group": "R-3c", "property": "orbital make-up of the electronic states", "method": {"name": "r²SCAN, with Löwdin's projections of the states", "program": "our DFT code", "known_error": "In our tests on 61 crystals, our DFT code and VASP agreed within 0.05 eV on a centre and 1 point on a share nine times in ten, but another choice of orbitals often changes a share by 10 to 60% of itself, and typically moves a centre by 0.1 eV, or by 0.3 for an early metal's d and 0.7 for a metal's p."}, "notes": ["Our DFT code projects the states on free atoms' orbitals, made orthogonal by Löwdin's method, and our own script averages over energy, so counts and shares are approximate.", "A shell's centre is the mean energy of the middle 80% of its filled states, over all its element's atoms, and its marks are the means around their 10% and 90% points. Its count includes its share of the bonds, so a formally empty shell has one too.", "What a shell has below the lowest energy that is counted, as in the 2s bands of N, O and F, is left out, so its count can be short.", "Energies are from the Fermi level, and states are counted down to −12 eV. A shell may have gaps between its marks, so its centre is a mean and needn't be a level. Weight in a distant band can pull a mark far out, and the centre too.", "Densities of states are of both spins, and are converged to about 5%, except beside narrow peaks and in dips. Those at the Fermi level are averaged over about 0.1 eV, so beside a steep edge they take in its tail.", "The rest of the states lies in shells that aren't named, such as most elements' outer s, or in no orbital, as between the atoms. Most metals' empty p shells aren't projected on, so their neighbours' counts and shares take in part of that weight.", "The remaining notes are on the crystal's structure and ground state.", "Without a U, r²SCAN can turn an insulating oxide or halide with moments into a metal.", "r²SCAN can give a metal moments that are too large, or that the real one lacks, and can choose the wrong order."], "caution": "The crystal's structure or ground state is in some doubt; see the notes after the results.", "values": {"filled_shells": {"Ag 4d": {"electrons_per_atom": 9.6, "centre_eV": -1.97, "lower_mark_eV": -4.6, "upper_mark_eV": -0.6}, "F 2p": {"electrons_per_atom": 5.7, "centre_eV": -3.99, "lower_mark_eV": -5.3, "upper_mark_eV": -1.2}}, "states_at_the_fermi_level_per_eV_per_atom": 0.61, "mean_states_per_eV_per_atom_in_ranges_from_the_fermi_level": {"−1.5 to 0 eV": 1.01, "−0.3 to 0 eV": 0.67, "0 to 0.3 eV": 0.63, "0 to 1.5 eV": 0.13}, "shares_at_the_fermi_level_percent": {"Ag 4d": 65, "F 2p": 34, "the rest": 1}, "states_at_the_fermi_level_per_eV_per_atom_of_its_element": {"Ag 4d": 0.99, "F 2p": 0.34}}, "structure": {"cell": {"a": 5.686, "c": 16.345}, "sites": [["Ag", "12c", 0, 0, 0.1539], ["F", "18e", 0.3096, 0, 0.25]], "relaxed_in": "r²SCAN", "starting_structure": "a calculated one from the Materials Project"}, "ground_state": {"method": "r²SCAN", "program": "our DFT code", "energy_above_hull_meV_per_atom": 54, "magnetic_order": "ferromagnetic"}, "notes_on_the_results": {"notes": ["Within 1.5 eV of the Fermi level the density of states, per eV and atom and averaged over about 0.1 eV, is highest (2.03) at the lower end of that range. Within 1.5 eV of the Fermi level it is lowest (0.000) at +1.10 eV.", "The remaining notes are on the crystal's structure and ground state.", "The Ag ions lie on a symmetry axis and, by a rough count from the net moment, may have their d level partly filled, and no run started from a Jahn–Teller distortion that alternates from ion to ion. So r²SCAN could have missed a gap that needs such a distortion, or an order of the orbitals or charges."]}, "run_times": {"this_property": ["Our DFT code, r²SCAN single point with density of states (10 atoms, 8×8×8 k-mesh, 14×14×14 k-mesh for the density of states, spin-polarised): 33 s on 16 vCPUs (AMD EPYC)."]}}